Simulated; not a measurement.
{"material": "amorphous Ta₅₈Y₃₄Zr₈ oxide", "nominal_atomic_percent": {"O": 67.95, "Ta": 18.59, "Y": 10.9, "Zr": 2.56}, "how_its_cells_were_made": "The learned potential PET-MAD-S 1.6 cooled 6 melts of about 102 atoms (starting temperature 4300 to 4500 K) at 94 to 99 K/ps, with its pressure corrected to DFT's, to 45% of their starting temperature, and then to 300 K in a few ps. VASP, in r²SCAN+rVV10 without spin, then relaxed each glass's atoms and volume at 0 K. Springs kept the hot anions from pairing. So fast a quench leaves more disorder than a real glass has, and the composition may really crystallise or unmix.", "cell": "Number 2 of 6. One cell's values scatter about the glass's.", "atoms_in_the_cell": {"O": 68, "Ta": 19, "Y": 11, "Zr": 2}, "structure": {"method": "A learned potential's quench, last relaxed in r²SCAN+rVV10 by our DFT code.", "cubic_cell_side_angstrom": 10.869, "positions_angstrom": {"O": [[9.83, 3.75, 9.98], [9.41, 4.27, 5.72], [4.45, 10.04, 6.55], [0.78, 0.22, 3.06], [10.01, 10.77, 7.82], [9.08, 8.19, 7.2], [6.58, 2.99, 6.18], [10.15, 1.51, 5.72], [9.02, 10.78, 2.53], [2.81, 8.43, 8.99], [2.78, 3.62, 5.96], [5.54, 2.43, 1.91], [5.04, 6.42, 5.44], [1.4, 5.73, 3.84], [9.18, 5.04, 2.09], [3.04, 0.7, 4.69], [1.91, 10.53, 10.19], [7.03, 5.29, 4.7], [6.37, 4.9, 1.91], [2.98, 4.14, 2.07], [8.59, 8.47, 1.78], [10.06, 0.77, 10.83], [1.34, 2.26, 10.65], [7.04, 8.44, 5.38], [10.58, 2.27, 2.0], [5.4, 7.82, 7.87], [7.07, 5.05, 10.33], [5.26, 10.49, 9.42], [7.37, 7.4, 9.37], [0.75, 3.67, 7.81], [7.29, 10.59, 0.38], [9.5, 5.75, 8.1], [4.28, 1.86, 7.7], [8.01, 2.84, 0.97], [0.78, 4.69, 0.94], [2.63, 4.03, 9.52], [6.98, 5.34, 7.4], [6.52, 10.07, 3.1], [0.78, 7.32, 2.12], [6.74, 2.76, 9.45], [4.53, 4.63, 7.74], [8.59, 2.23, 3.87], [3.94, 6.54, 2.56], [2.78, 1.62, 1.75], [9.34, 7.35, 4.03], [6.58, 7.37, 2.96], [1.97, 5.95, 7.77], [4.59, 4.63, 0.06], [5.7, 8.09, 0.15], [0.4, 7.84, 9.06], [9.66, 6.45, 10.61], [3.16, 7.83, 6.26], [2.27, 6.65, 0.09], [7.64, 0.73, 6.15], [4.27, 8.93, 4.29], [0.38, 6.96, 5.95], [1.74, 9.78, 6.85], [1.41, 8.91, 4.28], [9.21, 9.82, 4.85], [7.28, 10.01, 8.07], [8.85, 9.21, 9.93], [4.81, 4.13, 4.33], [1.89, 1.49, 8.03], [0.92, 2.87, 4.2], [0.2, 9.38, 0.73], [4.45, 2.17, 10.54], [2.93, 9.08, 1.2], [8.73, 2.54, 7.79]], "Ta": [[1.81, 8.63, 10.69], [3.03, 3.09, 0.37], [0.39, 7.41, 3.98], [6.66, 9.35, 9.87], [2.09, 5.88, 1.88], [5.62, 5.67, 3.39], [9.79, 3.69, 1.07], [8.75, 10.08, 6.76], [8.01, 9.0, 3.58], [8.52, 2.57, 5.79], [9.28, 7.47, 9.07], [2.84, 9.85, 5.24], [10.58, 1.5, 3.82], [1.7, 7.74, 7.41], [6.04, 3.39, 0.34], [5.21, 8.27, 6.11], [2.84, 3.12, 7.79], [9.27, 10.11, 0.71], [5.56, 4.63, 6.17]], "Y": [[6.3, 1.23, 7.91], [3.24, 10.7, 8.42], [4.83, 8.68, 2.19], [5.33, 6.18, 9.34], [7.21, 1.24, 2.41], [7.85, 6.49, 1.1], [3.13, 2.68, 3.81], [0.8, 4.61, 5.85], [8.55, 6.37, 5.95], [10.74, 1.77, 8.78], [0.72, 5.26, 9.53]], "Zr": [[8.16, 4.22, 8.79], [1.19, 0.65, 1.03]]}}, "density": {"method": "The volume that VASP's r²SCAN+rVV10 gave after the learned potential's quench.", "known_error": "It was 4% from the measured density (root mean square) in 45 oxide glasses and dense films.", "g_per_cm3": 7.35}, "thermal_conductivity": {"method": "Calculated by the harmonic theory of Allen and Feldman, in r²SCAN+rVV10 without spin, by our plane-wave PAW DFT code. That relaxed the cell's atoms again at its volume, to 0.003 eV/Å, and found its force constants by perturbation theory, at 500 eV and Γ. They were interpolated to 4×4×4 wavevectors, with the long-ranged forces of the Born charges. A mode's diffusivity sums its couplings to the others by the heat flux, and we gave that sum's delta function a Gaussian's standard deviation of 1.1 meV, which is four spacings of the lower half of the modes. The modes have Bose–Einstein statistics, and the structure is frozen at every temperature. Anharmonicity, the long free paths of sound waves, any electrons' heat and a film's interfaces are left out.", "known_error": "It usually reads low, and it failed its check on films. For about 55 bulk oxide glasses at room temperature, it gave a median 0.8 of the measured value, and 0.65 to 1.1 for eight in ten. About a quarter of those were measured as diffusivities, which we multiplied by our own heat capacities. For 19 oxide and nitride films the median was 0.8 too, but that range was 0.5 to 1.6, and it predicted the changes between one laboratory's films no better than assuming none. In–Zn and In–Ga–Zn oxides read 0.45 to 0.75, and no oxide of Hf or Zr could be checked. Other temperatures are nearly unchecked, and the cold values can be much lower still, as Si₃N₄'s was at 100 K.", "at_300_k_w_per_m_k": 0.803, "along_x_y_and_z_at_300_k_w_per_m_k": [0.778, 0.787, 0.844], "by_temperature_w_per_m_k": {"100 K": 0.393, "150 K": 0.546, "200 K": 0.66, "250 K": 0.743, "300 K": 0.803, "400 K": 0.878, "500 K": 0.921, "600 K": 0.946}}, "dielectric_response": {"method": "Perturbation theory in r²SCAN+rVV10 by our DFT code, on a shifted 2×2×2 mesh, with the ions' part from the harmonic modes at Γ. One soft mode can dominate that part in a cell.", "known_error": "These weren't themselves checked against measurements. In 356 oxide cells both constants were a median 2% above those of a method in VASP, whose static constant erred by about 25% against measured oxides. That one was 1.6 to 1.8 times too high for five of nine films with much La or Zr, and only 0.4 to 0.6 of the four highest measured constants, those of Nb₂O₅, SrTa₂O₆, LaLuO₃ and a bismuth borate.", "electronic_dielectric_constant": 4.39, "static_dielectric_constant": 26.6, "mean_born_charges_e": {"O": -2.47, "Ta": 5.94, "Y": 4.1, "Zr": 5.06}}, "run_times": ["r²SCAN+rVV10 relaxation, perturbation theory with a field and Allen–Feldman sums in our DFT code (100 atoms): 557 s on 16 vCPUs (AMD EPYC)."]}